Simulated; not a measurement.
{"material": "amorphous As₃₈Si₂₉Se₃₃", "nominal_atomic_percent": {"As": 38.0, "Se": 33.0, "Si": 29.0}, "how_its_cells_were_made": "A learned potential (a NEP) cooled 6 melts of about 100 atoms (starting temperature 1200 K) at 0.7 K/ps, under 0.3 GPa, and another, PET-MAD, annealed them. VASP, in r²SCAN+rVV10 without spin, then relaxed each glass's atoms and volume at 0 K. The melts were cooled under a load, which was chosen to bring six trial glasses near their measured densities. So fast a quench leaves more disorder than a real glass has, and the composition may really crystallise or unmix.", "cell": "Number 2 of 6. One cell's values scatter about the glass's.", "atoms_in_the_cell": {"As": 38, "Se": 33, "Si": 29}, "structure": {"method": "A learned potential's quench, last relaxed in r²SCAN+rVV10 by our DFT code.", "cubic_cell_side_angstrom": 14.039, "positions_angstrom": {"As": [[11.07, 2.86, 9.29], [4.13, 0.76, 7.31], [5.52, 0.55, 5.22], [6.77, 6.17, 2.8], [1.06, 8.3, 7.18], [8.68, 2.13, 8.98], [0.14, 5.29, 2.57], [11.71, 8.18, 12.06], [9.82, 9.18, 4.29], [5.52, 7.11, 0.88], [8.9, 11.1, 13.95], [12.13, 9.65, 1.82], [0.79, 6.13, 5.97], [9.27, 0.43, 11.9], [2.27, 13.5, 6.17], [2.53, 5.59, 13.2], [1.63, 11.68, 9.04], [13.21, 6.88, 4.2], [11.17, 3.13, 6.83], [3.04, 6.5, 4.98], [13.44, 6.58, 0.56], [5.12, 12.84, 8.5], [6.83, 0.14, 12.32], [13.96, 10.5, 4.85], [2.92, 0.78, 11.03], [11.35, 6.76, 7.7], [11.69, 13.06, 4.34], [2.66, 8.99, 5.42], [13.81, 12.72, 9.79], [0.44, 0.67, 11.0], [10.49, 12.37, 12.58], [4.36, 4.72, 11.84], [14.0, 12.59, 3.48], [2.62, 3.19, 4.52], [3.5, 12.52, 10.33], [9.16, 13.79, 9.49], [9.16, 1.74, 6.57], [11.34, 4.11, 12.86]], "Se": [[8.97, 5.59, 5.26], [3.31, 11.99, 2.76], [10.37, 4.46, 2.28], [6.59, 7.39, 11.44], [0.45, 11.54, 13.61], [5.96, 3.82, 6.62], [3.09, 8.51, 10.65], [0.46, 2.2, 7.83], [9.6, 7.32, 0.47], [7.88, 2.66, 3.43], [8.21, 11.98, 5.84], [13.14, 0.94, 0.33], [7.75, 8.55, 7.44], [4.37, 6.18, 8.4], [1.36, 3.5, 13.67], [8.28, 5.38, 9.05], [13.56, 1.84, 4.43], [10.01, 0.26, 1.8], [2.64, 1.41, 2.87], [7.81, 4.26, 13.53], [6.45, 9.97, 3.07], [5.05, 10.95, 13.77], [4.68, 3.44, 1.15], [6.57, 13.59, 1.97], [9.71, 8.72, 10.82], [2.89, 0.31, 13.44], [13.93, 5.4, 10.83], [1.99, 8.59, 1.97], [12.36, 13.25, 6.72], [10.98, 10.53, 7.78], [4.24, 9.66, 7.12], [7.0, 10.99, 10.66], [13.15, 8.95, 10.23]], "Si": [[3.13, 8.1, 8.38], [1.37, 1.63, 5.79], [5.96, 3.88, 2.99], [2.25, 6.42, 2.74], [5.39, 11.65, 1.89], [13.09, 11.73, 1.4], [13.61, 4.74, 13.01], [11.2, 8.68, 9.09], [14.02, 8.89, 3.12], [11.59, 13.27, 0.47], [7.98, 3.53, 5.59], [0.69, 13.78, 13.16], [6.9, 13.24, 10.09], [9.22, 9.99, 6.42], [6.15, 5.78, 13.04], [4.56, 6.74, 10.61], [11.71, 5.87, 11.31], [8.38, 11.02, 3.74], [3.53, 13.8, 4.19], [9.02, 6.64, 7.31], [10.56, 5.22, 9.39], [12.74, 1.45, 6.52], [3.79, 5.56, 1.16], [6.94, 11.84, 12.79], [11.25, 5.7, 0.58], [8.53, 5.47, 1.33], [11.71, 10.62, 4.02], [8.61, 12.5, 1.85], [4.92, 2.84, 4.84]]}}, "density": {"method": "The volume that VASP's r²SCAN+rVV10 gave after the learned potential's quench.", "known_error": "It was about 4% under the measured density in 32 chalcogenide glasses and films.", "g_per_cm3": 3.76}, "thermal_conductivity": {"method": "Calculated by the harmonic theory of Allen and Feldman, in r²SCAN+rVV10 without spin, by our plane-wave PAW DFT code. That relaxed the cell's atoms again at its volume, to 0.003 eV/Å, and found its force constants by perturbation theory, at 300 eV and Γ. They were interpolated to 4×4×4 wavevectors, with the long-ranged forces of the Born charges. A mode's diffusivity sums its couplings to the others by the heat flux, and we gave that sum's delta function a Gaussian's standard deviation of 0.57 meV, which is four spacings of the lower half of the modes. The modes have Bose–Einstein statistics, and the structure is frozen at every temperature. Anharmonicity, the long free paths of sound waves, any electrons' heat and a film's interfaces are left out.", "known_error": "It usually reads low, and it failed its check on changes. For about 35 chalcogenide glasses and films at room temperature, it gave a median of about 0.75 of the measured value, and 0.6 to 1.15 for eight in ten. Most bulk selenides read about 0.7, as did Ge₂Sb₂Te₅, the best-measured film, while one laboratory's films and two Te-rich glasses mostly read high. It followed the changes among bulk Ge–Ga–Se glasses, but among like tellurides it did worse than assuming none. Other temperatures are unchecked, and many such glasses soften or crystallise below 600 K.", "at_300_k_w_per_m_k": 0.167, "along_x_y_and_z_at_300_k_w_per_m_k": [0.187, 0.122, 0.193], "by_temperature_w_per_m_k": {"100 K": 0.14, "150 K": 0.153, "200 K": 0.16, "250 K": 0.165, "300 K": 0.167, "400 K": 0.17, "500 K": 0.172, "600 K": 0.172}}, "dielectric_response": {"method": "Perturbation theory in r²SCAN+rVV10 by our DFT code, on one shifted k-point, with the ions' part from the harmonic modes at Γ. One soft mode can dominate that part in a cell.", "known_error": "These weren't checked against measurements, and defect levels in a quenched cell's gap can inflate them. In 99 chalcogenide cells the electronic constant was a median 6% above that of a method in VASP, and the static one 9%.", "electronic_dielectric_constant": 6.91, "static_dielectric_constant": 8.31, "mean_born_charges_e": {"As": -0.21, "Se": -1.34, "Si": 1.8}}, "run_times": ["r²SCAN+rVV10 relaxation, perturbation theory with a field and Allen–Feldman sums in our DFT code (100 atoms): 844 s on 16 vCPUs (AMD EPYC)."]}